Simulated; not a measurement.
{"formula": "V2C", "space_group": "P-3m1", "property": "pair of antisites", "of": {"defect": "C and V on each other's sites", "ends_as": "another defect, in which an exchanged atom lies far from the site that it was given", "charge": 0}, "method": {"name": "r²SCAN supercell, relaxed in a fixed cell", "program": "dft", "known_error": "It wasn't checked against measurement; in seven tests a larger cell changed it by up to 0.34 eV, and may change it by more where the two atoms aren't neighbours or leave their sites."}, "notes": ["Two nearby atoms of unlike elements, from among C and V, were exchanged in a supercell of 72 atoms that repeats every 10.0 Å, and all atoms were relaxed in the fixed cell.", "The remaining notes are on the crystal's structure and ground state.", "A real form can lie above another if it is made at high pressure or temperature. DFT can also misrank two forms, as r²SCAN puts rutile above anatase, and hcp Co above bcc."], "caution": "Some of these results are doubtful; see the notes after them.", "values": {"energy_to_exchange_two_nearby_atoms_eV": 9.04}, "structure": {"cell": {"a": 2.877, "c": 4.502}, "sites": [["V", "2d", "1/3", "2/3", 0.2543], ["C", "1a", 0, 0, 0]], "relaxed_in": "r²SCAN", "starting_structure": "a calculated one from the Materials Project"}, "ground_state": {"method": "r²SCAN", "program": "dft", "energy_above_hull_meV_per_atom": 12, "magnetic_order": "none"}, "notes_on_the_results": {"notes": ["The cheapest pair that stays exchanged is C–V (3.75 Å), whose exchange takes 9.04 eV.", "The exchanged C ends 1.8 Å from the site that it was given, so the energy is that of what the swap turns into, and not of a plain pair of antisites. The distances that shorten by 0.4 Å or more, to under 3.6 Å, are 1 V–V from 2.77 to 2.19 Å, 2 C–V from 2.77 to 1.97 Å, 2 C–V from 2.88 to 2.00 Å, 1 V–V from 3.51 to 2.81 Å, 2 C–V from 2.88 to 2.16 Å, 1 C–V from 3.99 to 2.20 Å and 7 more, which may include new bonds. Besides, 1 C and 2 V move by 0.7 to 1.8 Å.", "A learned potential (PET-OMat) gave DFT its first guesses. It also pushed the atoms around this pair to look for other minima, and the lowest that it reached in that way led DFT to the form that counts. Also relaxed: C–V (3.51 Å) from a pushed guess, 0.14 eV higher. C–V (2.02 Å) doesn't count, since on relaxing one of the two atoms goes back to its own site.", "The remaining notes are on the crystal's structure and ground state.", "The crystal lies 12 meV per atom above another structure of this formula, one built by analogy with a form of Nb₂C, in space group Pnma."]}, "run_times": {"this_property": ["The learned potential PET-OMat, relaxations of a supercell with an antisite pair, 2 runs (72 atoms): 23 s (1 defect position) and 43 s (2 defect positions) on 16 vCPUs.", "r²SCAN relaxation in a fixed cell, 4 runs (72 atoms, 25 k-points): from 94 s (5 steps) to 4.1 min (11 steps) on 16 vCPUs (AMD EPYC), summing to 11 min.", "r²SCAN single point, 8 runs (72 atoms): from 2.1 min (25 k-points, spin-polarised) to 5.9 min (6×6×6 k-mesh) on 16 vCPUs (AMD EPYC), summing to 27 min.", "r²SCAN single point, 2 runs (3 atoms): 4 s (600 k-points) and 12 s (5,184 k-points) on 4 vCPUs (AMD EPYC).", "Together these used 11 vCPU-hours.", "Its runs, timed or not, include those on the perfect crystal."]}}